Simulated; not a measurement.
{"formula": "Zn3(BO3)(PO4)", "space_group": "Cm", "property": "large polarons", "method": {"name": "r²SCAN, by Fröhlich's model and Feynman's solution of it, from the band masses, the Born charges and the vibrations at Γ", "program": "dft", "known_error": "In our tests on six simple semiconductors and halides, the electrons' coupling lay within 20% of the value that follows from measurements in five (listed by Devreese, arXiv:cond-mat/0004497) and was half of it in CuCl (whose measured phonon we took from memory), and holes, edges of d or f bands and compounds of Pb, Bi or Po weren't tested."}, "notes": ["Masses are in electron masses, at the polar phonons' energy from each band edge, and α is the Fröhlich coupling. The model leaves out short-range forces, which can trap a carrier whatever its α.", "Here k is in the reciprocal vectors of the cell that is given.", "The remaining notes are on the crystal's structure and ground state.", "The gap in r²SCAN is typically 20 to 30% too narrow, by our tests."], "caution": "Some of these results are doubtful; see the notes after them.", "structure": {"cell": {"a": 9.727, "b": 12.738, "c": 4.891, "beta": 119.86}, "sites": [["Zn", "4b", 0, 0.1089, 0], ["Zn", "4b", 0.02, 0.363, 0.9976], ["Zn", "4b", 0.1911, 0.2493, 0.6926], ["B", "4b", 0.3603, 0.287, 0.3623], ["P", "2a", 0.1953, 0, 0.6937], ["P", "2a", 0.6498, 0, 0.6013], ["O", "2a", 0.0482, 0, 0.3604], ["O", "2a", 0.1471, 0, 0.95], ["O", "2a", 0.5678, 0, 0.2373], ["O", "2a", 0.8303, 0, 0.7387], ["O", "4b", 0.0996, 0.4003, 0.7034], ["O", "4b", 0.2087, 0.2825, 0.3156], ["O", "4b", 0.2918, 0.1005, 0.7286], ["O", "4b", 0.3864, 0.2798, 0.1091], ["O", "4b", 0.4886, 0.294, 0.6638]], "relaxed_in": "r²SCAN", "starting_structure": "a measured one from the Crystallography Open Database"}, "values": {"electron_frohlich_coupling": 2.48, "electron_polaron_binding_meV": 142, "electron_polaron_mass_m_e": 0.73, "hole_frohlich_coupling": null, "hole_polaron_binding_meV": null, "hole_polaron_mass_m_e": null, "mean_longitudinal_polar_phonon_meV": 55}, "ground_state": {"method": "r²SCAN", "program": "dft", "energy_above_hull_meV_per_atom": 5, "magnetic_order": "none"}, "notes_on_the_results": {"notes": ["ε∞ is 3.08 and ε₀ is 9.71, and 1/ε∞ − 1/ε₀, as a mean over directions, is 0.221. The longitudinal polar modes that screen most lie between 24 and 161 meV. One mean stands for them only roughly.", "Electrons, at Γ: the conductivity mass is 0.44, and α uses ⟨√m⟩² = 0.44. Summed over the polar modes, α is 2.48, and with a mean phonon of 55 meV the length √(ħ/2mω) is 12.5 Å. The polaron is bound by 142 meV, and its mass is 0.73.", "Holes, at a point near k = (0.32, 0, 0.24): the conductivity mass is 1.9, and α uses ⟨√m⟩² = 2.1. Summed over the polar modes, α is 5.27, and with a mean phonon of 56 meV the length √(ħ/2mω) is 5.7 Å. The polaron is bound by 319 meV, and its mass is 13. With the band's anisotropy, the coupling is taken to add to the polaron's mass as α = 6.07 would in a round band. By direction and band, the masses run from about 1.1 to 5.1 or more, so one mass stands for them only roughly. The polaron's mass is unsure, since at so strong a coupling it rises steeply with any error in α, and the carrier may trap itself. None of these numbers for the holes counts as a value, since in r²SCAN another valley at a point near k = (0.54, 0, −0.15), or a flat stretch of the band, lies within 0.05 eV of their edge, and the model leaves that out."]}, "run_times": {"this_property": ["r²SCAN DFPT Γ-point phonons, permittivity and Born charges with their ground state (24 atoms, 45 k-points, further k-points of its own for the field's response): 99 s on 16 vCPUs (AMD EPYC).", "r²SCAN single point with band energies, 5 runs (24 atoms, 45 k-points): from 9 s (bands at 20 k-points) to 26 s (bands at 197 k-points) on 16 vCPUs (AMD EPYC), summing to 77 s.", "r²SCAN single point with band energies (24 atoms, 45 k-points, bands at 1 k-point): 32 s on 4 vCPUs (AMD EPYC).", "Together these used 49 vCPU-minutes."]}}